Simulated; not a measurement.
{"formula": "Ag2HgGeTe2S2", "space_group": "C2", "property": "point defect", "of": {"defect": "Sb on Ge's site"}, "method": {"name": "r²SCAN+rVV10 supercell at one k-point, searched from several starting structures in PBEsol, corrected for its size, and set against HSE06's band edges", "program": "VASP 6.6.1, with our DFT code for the band edges and the permittivity, and pydefect 0.10.1 for the correction", "known_error": "Twenty donors' levels were 0.15 eV from measured ones on average, but the seven deeper than 0.1 eV were 0.4 off and the worst 1.4; formation energies were 0.5 eV off for Schottky and Frenkel pairs, nearly all in halides, and a like calculation of neutral oxygen vacancies was 0.8 eV off."}, "notes": ["Charges from +1 to −1 were calculated, in a supercell of 48 atoms whose images lie 11.2 Å apart. There, at one mean-value k-point, away from Γ, VASP relaxed eleven defect structures with PBEsol, and then, with r²SCAN+rVV10, the best at each charge that the defect held. A relaxation stops, often at its first step in the second functional, once it is predicted to gain under 4 meV more in the first or 8 meV in the second, and that gain is counted. One that runs out of steps may have up to 50 meV left. The size correction (after Kumagai and Oba) uses a static permittivity of 12.4 to 16.5 by axis, from our DFT code's perturbation theory with r²SCAN. That functional gives this crystal a direct gap of only 0.45 eV, so the permittivity is a rough one, from a coarse k-mesh that avoids the points of high symmetry.", "Only the nearest neighbours are listed, so longer bonds may be left out.", "The remaining notes are on the crystal's structure and ground state.", "r²SCAN+rVV10 puts Cu's and Ag's filled d levels too high, so such a compound's gap is typically 0.6 to 1.1 eV too narrow, and can close.", "With spin–orbit coupling a gap in r²SCAN+rVV10 is usually too narrow, so it needn't be nearer the real one than the gap without."], "caution": "Some of these results are doubtful; see the notes after them.", "structure": {"cell": {"a": 13.286, "b": 5.929, "c": 5.912, "beta": 114.69}, "sites": [["Ag", "4c", 0.245, 0, 0.3191], ["Hg", "2a", 0, 0.4226, 0], ["Ge", "2b", 0, 0.9197, 0.5], ["Te", "4c", 0.139, 0.1829, 0.8427], ["S", "4c", 0.1063, 0.7268, 0.3582]], "relaxed_in": "r²SCAN+rVV10", "starting_structure": "a calculated one from the Open Quantum Materials Database"}, "values": {"host_band_gap_eV": 0.86, "stable_charges": [1, -1], "further_charges_may_be_stable": true, "transition_levels": [{"charges": "+1/-1", "above_valence_band_eV": 0.72, "below_conduction_band_eV": 0.14}], "formation_energy_with_fermi_level_at_valence_band_top_eV": {"+1": 0.13, "0": 0.86, "-1": 1.58}, "formation_energy_with_fermi_level_in_mid_gap_eV": 0.56, "growth_for_these_energies": {"favours_the_defect": "most", "chemical_potentials_from_elements_at_0_K_eV": {"Sb": -0.33, "Ge": -0.56}, "in_equilibrium_with": ["the phases into which the crystal would decompose, in its place", "elemental Te", "solid Ag₂Te from the Materials Project", "solid GeS₂ from the Materials Project", "solid Ag₂GeS₃ from our own calculations", "solid AgSb₆Te₁₀ (structure by analogy)"]}}, "ground_state": {"method": "r²SCAN+rVV10", "program": "our DFT code", "energy_above_hull_meV_per_atom": 47, "magnetic_order": "none"}, "notes_on_the_results": {"notes": ["Aligned by the mean electrostatic potential, HSE06's valence-band top lies 0.31 eV below r²SCAN+rVV10's, and its conduction-band bottom 0.15 eV above r²SCAN+rVV10's, whose gap is 0.40 eV with the supercell's settings. These values leave out spin–orbit coupling, which narrows the ground state's gap by 0.11 eV. Unless it is said below, a deep level stays put while those edges move, so its depth changes by that edge's shift.", "The level (+1/−1) takes more than one electron at once, but there the charge 0 lies 0.01 eV higher, so near that a negative U isn't shown.", "At a charge of +1, it has 2 S at 2.40 Å and 2 Te at 2.80 Å, where Ge had 2 S at 2.24 Å and 2 Te at 2.61 Å. At a charge of −1, it has 2 S at 2.64 Å and 2 Te at 2.92 Å, where Ge had 2 S at 2.24 Å and 2 Te at 2.61 Å, and lies 0.6 Å off the site.", "These energies put the crystal 47 meV per atom above its competing phases of other formulas, so it is taken as level with them, which narrows the chemical potentials' range or fixes them.", "Not every starting structure settled in the search for a distortion that traps an electron at a charge of +1, so a lower state at a charge of 0 may have been missed.", "These further numbers aren't settled. At a charge of 0 the search for a trapped electron found one that is bound by 0.06 eV, but its level reached the gap's other edge, where this method can't follow it. The distortion that traps the electron costs 0.22 eV, so that its light would peak at 0.58 eV."]}, "run_times": {"this_property": ["Our DFT code, r²SCAN single point, 2 runs (8 atoms): 6 s (48 k-points) and 11 s (200 k-points) on 4 vCPUs.", "Our DFT code, r²SCAN single point with band energies, 4 runs (8 atoms): from 11 s (120 k-points, bands at 10 k-points) to 35 s (120 k-points, bands at 179 k-points) on 4 vCPUs (Intel Xeon), summing to 83 s.", "Our DFT code, HSE06 single point with band energies (8 atoms, 75 k-points, bands at 3 k-points): 81 s on 16 vCPUs (AMD EPYC).", "Our DFT code, HSE06 single point (8 atoms, 75 k-points): 70 s on 16 vCPUs (AMD EPYC).", "Our DFT code, r²SCAN DFPT permittivity and Born charges with their ground state (8 atoms, 42 k-points): 4.3 min on 4 vCPUs (Intel Xeon 6975P-C).", "Our DFT code, r²SCAN DFPT Γ-point phonons with their ground state (8 atoms, 42 k-points): 33 min on 4 vCPUs (Intel Xeon 6975P-C).", "pydefect, finite-size charge corrections, 14 runs: 2 to 3 s each on 4 vCPUs (AMD EPYC), summing to 41 s.", "Its runs, timed or not, include those on the perfect crystal, and any on an element, but not those behind its hull of competing phases."]}}